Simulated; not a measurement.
{"formula": "Sr3CoNbO7", "space_group": "P1", "property": "electric field gradients and quadrupole couplings", "method": {"name": "r²SCAN+U (U = 2.3 eV on Co)", "program": "dft", "known_error": "In our tests on 74 crystals, none a known magnet or with a U, 83 quadrupole couplings lay typically 10% from the measured ones, but small ones can be far off, and in four salts with nearly degenerate d orbitals Fe's Mössbauer splittings were mostly 1.6 to 3 times too large."}, "notes": ["The gradients are for atoms at rest. Vzz is the tensor's principal value of largest size. A coupling is the size of eQVzz/h, for the isotope's tabulated quadrupole moment Q (Stone, IAEA, INDC(NDS)-0833, 2021). A site's number counts its element's sites in the structure's order.", "The gradients are those of the magnetic state, whose order, uneven filling of the orbitals or slight distortion can give a site a gradient or an asymmetry that the structure's symmetry forbids. Where it makes a site's atoms differ, the largest is given. An NQR line leaves out the hyperfine field of that order, which would split it.", "The remaining notes are on the crystal's structure and ground state.", "In our tests on oxides, the gap in r²SCAN with a U missed measured ones by 0.5 eV on average, and was about as often too wide as too narrow.", "r²SCAN+U can choose the wrong magnetic order, or give one to a crystal that really has none."], "caution": "The crystal's structure or ground state is in some doubt; see the notes after the results.", "values": {"sites": {"Sr1": {"Vzz_1e21_V_per_m2": -7.76, "asymmetry": 0.05, "isotope": "87Sr", "quadrupole_coupling_size_MHz": 57.2, "highest_NQR_line_MHz": 9.53}, "Sr2": {"Vzz_1e21_V_per_m2": 2.57, "asymmetry": 0.23, "isotope": "87Sr", "quadrupole_coupling_size_MHz": 19.0, "highest_NQR_line_MHz": 3.15}, "Sr3": {"Vzz_1e21_V_per_m2": 4.07, "asymmetry": 0.02, "isotope": "87Sr", "quadrupole_coupling_size_MHz": 30.0, "highest_NQR_line_MHz": 5.01}, "Sr4": {"Vzz_1e21_V_per_m2": -6.95, "asymmetry": 0.04, "isotope": "87Sr", "quadrupole_coupling_size_MHz": 51.2, "highest_NQR_line_MHz": 8.54}, "Sr5": {"Vzz_1e21_V_per_m2": -2.62, "asymmetry": 0.05, "isotope": "87Sr", "quadrupole_coupling_size_MHz": 19.3, "highest_NQR_line_MHz": 3.21}, "Sr6": {"Vzz_1e21_V_per_m2": 2.88, "asymmetry": 0.08, "isotope": "87Sr", "quadrupole_coupling_size_MHz": 21.2, "highest_NQR_line_MHz": 3.54}, "Sr7": {"Vzz_1e21_V_per_m2": -6.8, "asymmetry": 0.04, "isotope": "87Sr", "quadrupole_coupling_size_MHz": 50.2, "highest_NQR_line_MHz": 8.36}, "Sr8": {"Vzz_1e21_V_per_m2": 2.74, "asymmetry": 0.23, "isotope": "87Sr", "quadrupole_coupling_size_MHz": 20.2, "highest_NQR_line_MHz": 3.36}, "Sr9": {"Vzz_1e21_V_per_m2": 3.05, "asymmetry": 0.15, "isotope": "87Sr", "quadrupole_coupling_size_MHz": 22.5, "highest_NQR_line_MHz": 3.75}, "Sr10": {"Vzz_1e21_V_per_m2": -6.01, "asymmetry": 0.12, "isotope": "87Sr", "quadrupole_coupling_size_MHz": 44.3, "highest_NQR_line_MHz": 7.38}, "Sr11": {"Vzz_1e21_V_per_m2": -2.54, "asymmetry": 0.16, "isotope": "87Sr", "quadrupole_coupling_size_MHz": 18.8, "highest_NQR_line_MHz": 3.12}, "Sr12": {"Vzz_1e21_V_per_m2": 2.03, "asymmetry": 0.17, "isotope": "87Sr", "quadrupole_coupling_size_MHz": 15.0, "highest_NQR_line_MHz": 2.49}, "Co1": {"Vzz_1e21_V_per_m2": 13.1, "asymmetry": 0.04, "isotope": "59Co", "quadrupole_coupling_size_MHz": 133, "highest_NQR_line_MHz": 28.4}, "Co2": {"Vzz_1e21_V_per_m2": 12.3, "asymmetry": 0.23, "isotope": "59Co", "quadrupole_coupling_size_MHz": 125, "highest_NQR_line_MHz": 26.7}, "Co3": {"Vzz_1e21_V_per_m2": 12.4, "asymmetry": 0.23, "isotope": "59Co", "quadrupole_coupling_size_MHz": 126, "highest_NQR_line_MHz": 26.9}, "Co4": {"Vzz_1e21_V_per_m2": 13.1, "asymmetry": 0.04, "isotope": "59Co", "quadrupole_coupling_size_MHz": 133, "highest_NQR_line_MHz": 28.5}, "Nb1": {"Vzz_1e21_V_per_m2": -6.34, "asymmetry": 0.07, "Vzz_axis": "towards a neighbouring O", "isotope": "93Nb", "quadrupole_coupling_size_MHz": 49.1, "highest_NQR_line_MHz": 8.18}, "Nb2": {"Vzz_1e21_V_per_m2": -6.33, "asymmetry": 0.01, "Vzz_axis": "towards a neighbouring O", "isotope": "93Nb", "quadrupole_coupling_size_MHz": 48.9, "highest_NQR_line_MHz": 8.16}, "Nb3": {"Vzz_1e21_V_per_m2": -5.81, "asymmetry": 0.03, "Vzz_axis": "towards a neighbouring O", "isotope": "93Nb", "quadrupole_coupling_size_MHz": 44.9, "highest_NQR_line_MHz": 7.49}, "Nb4": {"Vzz_1e21_V_per_m2": -6.12, "asymmetry": 0.01, "Vzz_axis": "towards a neighbouring O", "isotope": "93Nb", "quadrupole_coupling_size_MHz": 47.3, "highest_NQR_line_MHz": 7.89}, "O1": {"Vzz_1e21_V_per_m2": -1.61, "asymmetry": 0.09, "isotope": "17O", "quadrupole_coupling_size_MHz": 0.999, "highest_NQR_line_MHz": 0.299}, "O2": {"Vzz_1e21_V_per_m2": -1.54, "asymmetry": 0.13, "isotope": "17O", "quadrupole_coupling_size_MHz": 0.955, "highest_NQR_line_MHz": 0.286}, "O3": {"Vzz_1e21_V_per_m2": 6.93, "asymmetry": 0.07, "isotope": "17O", "quadrupole_coupling_size_MHz": 4.29, "highest_NQR_line_MHz": 1.29}, "O4": {"Vzz_1e21_V_per_m2": -1.16, "asymmetry": 0.27, "isotope": "17O", "quadrupole_coupling_size_MHz": 0.72, "highest_NQR_line_MHz": 0.213}, "O5": {"Vzz_1e21_V_per_m2": 2.61, "asymmetry": 0.69, "isotope": "17O", "quadrupole_coupling_size_MHz": 1.62, "highest_NQR_line_MHz": 0.45}, "O6": {"Vzz_1e21_V_per_m2": -1.68, "asymmetry": 0.02, "isotope": "17O", "quadrupole_coupling_size_MHz": 1.04, "highest_NQR_line_MHz": 0.313}, "O7": {"Vzz_1e21_V_per_m2": 6.9, "asymmetry": 0.13, "isotope": "17O", "quadrupole_coupling_size_MHz": 4.27, "highest_NQR_line_MHz": 1.28}, "O8": {"Vzz_1e21_V_per_m2": -1.8, "asymmetry": 0.08, "isotope": "17O", "quadrupole_coupling_size_MHz": 1.11, "highest_NQR_line_MHz": 0.333}, "O9": {"Vzz_1e21_V_per_m2": -1.69, "asymmetry": 0.15, "isotope": "17O", "quadrupole_coupling_size_MHz": 1.05, "highest_NQR_line_MHz": 0.312}, "O10": {"Vzz_1e21_V_per_m2": 7.0, "asymmetry": 0.07, "isotope": "17O", "quadrupole_coupling_size_MHz": 4.33, "highest_NQR_line_MHz": 1.3}, "O11": {"Vzz_1e21_V_per_m2": -1.16, "asymmetry": 0.16, "isotope": "17O", "quadrupole_coupling_size_MHz": 0.72, "highest_NQR_line_MHz": 0.215}, "O12": {"Vzz_1e21_V_per_m2": 2.27, "asymmetry": 0.75, "isotope": "17O", "quadrupole_coupling_size_MHz": 1.4, "highest_NQR_line_MHz": 0.387}, "O13": {"Vzz_1e21_V_per_m2": -1.64, "asymmetry": 0.19, "isotope": "17O", "quadrupole_coupling_size_MHz": 1.02, "highest_NQR_line_MHz": 0.303}, "O14": {"Vzz_1e21_V_per_m2": 7.73, "asymmetry": 0.21, "isotope": "17O", "quadrupole_coupling_size_MHz": 4.79, "highest_NQR_line_MHz": 1.42}, "O15": {"Vzz_1e21_V_per_m2": -1.8, "asymmetry": 0.03, "isotope": "17O", "quadrupole_coupling_size_MHz": 1.12, "highest_NQR_line_MHz": 0.335}, "O16": {"Vzz_1e21_V_per_m2": -1.55, "asymmetry": 0.15, "isotope": "17O", "quadrupole_coupling_size_MHz": 0.959, "highest_NQR_line_MHz": 0.286}, "O17": {"Vzz_1e21_V_per_m2": 6.92, "asymmetry": 0.06, "isotope": "17O", "quadrupole_coupling_size_MHz": 4.28, "highest_NQR_line_MHz": 1.28}, "O18": {"Vzz_1e21_V_per_m2": -0.99, "asymmetry": 0.3, "isotope": "17O", "quadrupole_coupling_size_MHz": 0.614, "highest_NQR_line_MHz": 0.181}, "O19": {"Vzz_1e21_V_per_m2": 2.32, "asymmetry": 0.75, "isotope": "17O", "quadrupole_coupling_size_MHz": 1.43, "highest_NQR_line_MHz": 0.396}, "O20": {"Vzz_1e21_V_per_m2": -1.71, "asymmetry": 0.32, "isotope": "17O", "quadrupole_coupling_size_MHz": 1.06, "highest_NQR_line_MHz": 0.312}, "O21": {"Vzz_1e21_V_per_m2": 6.91, "asymmetry": 0.13, "isotope": "17O", "quadrupole_coupling_size_MHz": 4.28, "highest_NQR_line_MHz": 1.28}, "O22": {"Vzz_1e21_V_per_m2": -1.58, "asymmetry": 0.05, "isotope": "17O", "quadrupole_coupling_size_MHz": 0.978, "highest_NQR_line_MHz": 0.293}, "O23": {"Vzz_1e21_V_per_m2": -1.92, "asymmetry": 0.15, "isotope": "17O", "quadrupole_coupling_size_MHz": 1.19, "highest_NQR_line_MHz": 0.355}, "O24": {"Vzz_1e21_V_per_m2": 6.87, "asymmetry": 0.1, "isotope": "17O", "quadrupole_coupling_size_MHz": 4.25, "highest_NQR_line_MHz": 1.27}, "O25": {"Vzz_1e21_V_per_m2": -1.03, "asymmetry": 0.06, "isotope": "17O", "quadrupole_coupling_size_MHz": 0.635, "highest_NQR_line_MHz": 0.19}, "O26": {"Vzz_1e21_V_per_m2": 2.55, "asymmetry": 0.7, "isotope": "17O", "quadrupole_coupling_size_MHz": 1.58, "highest_NQR_line_MHz": 0.439}, "O27": {"Vzz_1e21_V_per_m2": -1.68, "asymmetry": 0.19, "isotope": "17O", "quadrupole_coupling_size_MHz": 1.04, "highest_NQR_line_MHz": 0.31}, "O28": {"Vzz_1e21_V_per_m2": 6.76, "asymmetry": 0.03, "isotope": "17O", "quadrupole_coupling_size_MHz": 4.18, "highest_NQR_line_MHz": 1.25}}}, "structure": {"cell": {"a": 7.861, "b": 8.794, "c": 10.918, "alpha": 94.63, "beta": 100.38, "gamma": 116.54}, "sites": [["Sr", "1a", 0, 0, 0], ["Sr", "1a", 0.0308, 0.6873, 0.7471], ["Sr", "1a", 0.1639, 0.107, 0.4208], ["Sr", "1a", 0.2512, 0.5027, -0.0001], ["Sr", "1a", 0.2834, 0.1882, 0.748], ["Sr", "1a", 0.4069, 0.605, 0.4179], ["Sr", "1a", 0.5017, 1.0021, 0.0014], ["Sr", "1a", 0.5313, 0.6885, 0.7475], ["Sr", "1a", 0.6523, 0.1058, 0.42], ["Sr", "1a", 0.7514, 0.5015, 0.0013], ["Sr", "1a", 0.7793, 0.1894, 0.748], ["Sr", "1a", 0.9076, 0.6068, 0.4172], ["Co", "1a", 0.0972, 0.3982, 0.5913], ["Co", "1a", 0.348, 0.8988, 0.5941], ["Co", "1a", 0.599, 0.401, 0.5939], ["Co", "1a", 0.8479, 0.9003, 0.5916], ["Nb", "1a", 0.1968, 0.7987, 0.1895], ["Nb", "1a", 0.4462, 0.2989, 0.1893], ["Nb", "1a", 0.6973, 0.7996, 0.19], ["Nb", "1a", 0.9472, 0.2981, 0.1897], ["O", "1a", 0.0208, 0.3378, 0.3686], ["O", "1a", 0.0721, 0.547, 0.1834], ["O", "1a", 0.1004, 0.8936, 0.5756], ["O", "1a", 0.1235, 0.7485, 0.9952], ["O", "1a", 0.1607, 0.4376, 0.7781], ["O", "1a", 0.1904, 0.2947, 0.1717], ["O", "1a", 0.2078, 0.6302, 0.5722], ["O", "1a", 0.265, 0.8464, 0.3686], ["O", "1a", 0.3157, 0.0461, 0.1786], ["O", "1a", 0.3531, 0.3979, 0.5784], ["O", "1a", 0.3839, 0.2523, 0.9949], ["O", "1a", 0.4133, 0.9354, 0.7815], ["O", "1a", 0.4448, 0.7989, 0.1808], ["O", "1a", 0.4698, 0.1473, 0.5833], ["O", "1a", 0.5035, 0.3407, 0.3682], ["O", "1a", 0.5675, 0.5476, 0.1835], ["O", "1a", 0.5806, 0.8931, 0.5751], ["O", "1a", 0.6221, 0.7471, 0.995], ["O", "1a", 0.6772, 0.4581, 0.7811], ["O", "1a", 0.6968, 0.2989, 0.1886], ["O", "1a", 0.7227, 0.6587, 0.5723], ["O", "1a", 0.7675, 0.8493, 0.369], ["O", "1a", 0.8191, 0.0453, 0.1759], ["O", "1a", 0.8312, 0.3963, 0.5718], ["O", "1a", 0.8664, 0.2527, 0.9951], ["O", "1a", 0.9216, 0.9544, 0.7784], ["O", "1a", 0.9419, 0.7934, 0.1802], ["O", "1a", 0.9652, 0.1447, 0.5732]], "relaxed_in": "r²SCAN+U (U = 2.3 eV on Co)", "starting_structure": "a calculated one from the Materials Project"}, "ground_state": {"method": "r²SCAN+U", "program": "dft", "energy_above_hull_meV_per_atom": 42, "magnetic_order": "antiferromagnetic", "kind_of_order_is_decided_in_this_method": false}, "notes_on_the_results": {"notes": ["By Löwdin's projections, Nb1's d orbitals hold 3.09 electrons, and dxy + dx²−y² − (dxz + dyz)/2 − dz² is −0.13, with z along the axis of Vzz; Nb2's d orbitals hold 3.09 electrons, and dxy + dx²−y² − (dxz + dyz)/2 − dz² is −0.13, with z along the axis of Vzz; Nb4's d orbitals hold 3.09 electrons, and dxy + dx²−y² − (dxz + dyz)/2 − dz² is −0.13, with z along the axis of Vzz. These counts move charge from anions to cations, so they compare only between sites with like neighbours, and to about 0.03 electron. A positive imbalance makes Vzz more positive, but uneven p orbitals, which aren't counted, often outweigh it.", "The remaining notes are on the crystal's structure and ground state.", "Another structure of this formula, one from the Materials Project in space group Aea2, lies 10 meV per atom below the crystal.", "The electrons with a U may settle in several states, and this is the lowest that a search found in this cell."]}, "run_times": {"this_property": ["r²SCAN+U single point with electric field gradients (96 atoms, 36 k-points, spin-polarised): 29 min on 16 vCPUs (AMD EPYC).", "r²SCAN+U single point (96 atoms, 36 k-points, spin-polarised): 11 min on 32 vCPUs (AMD EPYC).", "Together these used 14 vCPU-hours."]}}